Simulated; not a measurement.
{"formula": "Ca3La3YS8", "space_group": "R-3m", "property": "electric field gradients and quadrupole couplings", "method": {"name": "r²SCAN+rVV10", "program": "dft", "known_error": "In our tests on 74 crystals, 83 quadrupole couplings of various elements lay typically 10% from the measured ones, and within 25% four times in five, though small ones can be far off."}, "notes": ["The gradients are for atoms at rest. Vzz is the tensor's principal value of largest size. A coupling is the size of eQVzz/h, for the isotope's tabulated quadrupole moment Q (Stone, IAEA, INDC(NDS)-0833, 2021). A site's number counts its element's sites in the structure's order."], "caution": "Some of these results are doubtful; see the notes after them.", "values": {"sites": {"Ca": {"Vzz_1e21_V_per_m2": -0.47, "asymmetry": 0.01, "isotope": "43Ca", "quadrupole_coupling_size_MHz": 0.467, "highest_NQR_line_MHz": 0.1}, "La": {"Vzz_1e21_V_per_m2": -3.11, "asymmetry": 0.25, "Vzz_axis": "at right angles to c", "isotope": "139La", "quadrupole_coupling_size_MHz": 15.5, "highest_NQR_line_MHz": 3.29}, "Y": {"Vzz_1e21_V_per_m2": -0.59, "asymmetry": 0.0}, "S1": {"Vzz_1e21_V_per_m2": -0.3, "asymmetry": 0.0, "isotope": "33S", "quadrupole_coupling_size_MHz": 0.496, "highest_NQR_line_MHz": 0.248}, "S2": {"Vzz_1e21_V_per_m2": -0.58, "asymmetry": 0.26, "isotope": "33S", "quadrupole_coupling_size_MHz": 0.975, "highest_NQR_line_MHz": 0.493}}}, "structure": {"cell": {"a": 8.159, "c": 19.767}, "sites": [["Ca", "9d", 0.5, 0, 0.5], ["La", "9e", 0.5, 0, 0], ["Y", "3a", 0, 0, 0], ["S", "6c", 0, 0, 0.246], ["S", "18h", 0.1581, 0.8419, 0.0816]], "relaxed_in": "r²SCAN+rVV10", "starting_structure": "a calculated one from the Alexandria database"}, "ground_state": {"method": "r²SCAN+rVV10", "program": "dft", "energy_above_hull_meV_per_atom": 72, "magnetic_order": "none"}, "notes_on_the_results": {"notes": ["At Ca, Y, S1 and S2, a coarser mesh of k-points may change the gradient by up to a quarter, or by 0.04 × 10²¹ V/m² where it is small.", "The remaining notes are on the crystal's structure and ground state.", "The ground state's Fermi level lies about 0.8 eV above a gap of about 2.1 eV, with 2 electrons between them for every 15 atoms."]}, "run_times": {"this_property": ["r²SCAN+rVV10 single point with electric field gradients, 2 runs (15 atoms): 11 s (6×6×6 k-mesh) and 18 s (8×8×8 k-mesh) on 16 vCPUs (AMD EPYC)."]}}